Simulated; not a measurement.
{"molecule": "Ta(NtBu)H2", "what": "The cross section and rate for the ionisation of (tert-butylimido)dihydridotantalum by electrons, with its polarisability, in the gas", "formula": "C4H11NTa", "ligands": {"NtBu": "tert-butylimido"}, "about": "Each species is calculated as one molecule in vacuum, in its lowest form found. Molecules are chosen to fill series, and some have never been made.", "series": ["The ions of M(NtBu)H2, in the gas", "The ions of Ta(NtBu)X2, in the gas", "The ions of Ta(NtBu)Hₙ, in the gas"], "method": {"structure": "The lowest form found of the neutral, a doublet, from starts that the learned potential OrbMol-v2 proposed. It was relaxed in ωB97X-D3(BJ), in PySCF.", "cross_section": "The binary-encounter-Bethe (BEB) model of Kim and Rudd (Phys. Rev. A 50, 3954), a formula with no fitted constant, on the binding and kinetic energies of Hartree–Fock orbitals from PySCF 2.15.1. Those are in def2-TZVP. The level with the largest share (95%) of the orbital that ωB97X-D3(BJ)'s ion lacks is moved to ωB97M-V's vertical ionisation energy, as is any that lies above that, and the others keep Hartree–Fock's energies, which are often too deep. The rates depend strongly on those levels, so they're rougher than the peak. It's the total over all the ions that a collision gives, but leaves out excitation followed by autoionisation. Orbitals of like energies are listed together. Atoms beyond Ne have that basis uncontracted, and SBKJC core potentials, after Huo and Kim (Chem. Phys. Lett. 319, 576). Ionisation from those cores is left out.", "on_G₀W₀'s_levels": "The same sum, on ωB97X-D3(BJ)'s orbitals in that basis, with their binding energies from PySCF's G₀W₀ (density-fitted, by analytic continuation), and with no level moved. Each estimates a band of the photoelectron spectrum, without spin–orbit coupling, though beyond about 20 eV a real band often breaks up into satellites. Levels that DFT puts deeper than 40 eV only keep DFT's energies, and are marked so. A level's make-up is Löwdin's, in the free atoms' orbitals. Each spin has levels of its own, which only roughly stand for the ion's multiplets.", "dipole_and_polarisability": "ωB97M-V without its VV10 term, in PySCF, with all electrons in x2c-TZVPPall and diffuse functions. The polarisability is the electronic part alone, from the dipole in small static fields."}, "checks_against_measurements": ["On 1 measured peak cross section of a transition metal's compound, BEB on Hartree–Fock's levels is off by 0.30 Å² (2.0%), but that is too few to judge. BEB on G₀W₀'s levels is off by 9.7%.", "The rates, and the cross sections away from the peak, aren't checked.", "On 23 measured first photoelectron bands of transition metals' compounds (mostly closed shells), G₀W₀ is off by a mean of 0.25 eV (2.6%) and at most 0.7 eV, which passes the limit of 5% that was set beforehand. Their deeper levels aren't checked.", "On 16 measured polarisabilities (of hydrides, halides, three metallocenes and OsO4), ωB97M-V is off by a mean of 0.31 Å³ (3.6%), which passes the limit of 6% that was set beforehand, as do its trends. It had no case like this one, so this counts as unchecked."], "vertical_ionisation_energy_eV": {"ωB97M-V": 7.36, "PBE0-D3(BJ)": 7.32, "r²SCAN-D4": 7.38, "B2GP-PLYP-D3(BJ)": 7.19, "CCSD(T)": 7.25}, "Hartree–Fock_orbitals_[binding_eV,kinetic_eV,electrons]": [[8.7, 30.2, 1, "moved to the ionisation energy"], [10.0, 36.6, 2], [10.5, 37.6, 1], [10.7, 41.7, 1], [11.5, 22.1, 2], [12.5, 18.2, 2], [13.0, 32.9, 4], [13.6, 38.8, 2], [13.8, 28.4, 2], [14.7, 26.8, 4], [16.3, 26.9, 4], [16.7, 32.1, 2], [19.7, 41.6, 2], [25.2, 34.8, 4], [26.1, 47.7, 1], [26.7, 47.5, 1], [31.2, 42.6, 2], [48.5, 47.1, 2], [50.1, 45.8, 4], [88.3, 35.8, 2], [305.4, 435.9, 8], [422.7, 602.0, 2]], "BEB_cross_section_Å²": {"8 eV": 0.0911, "10 eV": 0.387, "12 eV": 1.09, "15 eV": 3.09, "20 eV": 7.36, "30 eV": 13.2, "50 eV": 17.6, "70 eV": 18.5, "100 eV": 17.8, "200 eV": 14.0, "500 eV": 8.18, "1000 eV": 4.95}, "its_peak": {"eV": 72, "Å²": 18.5}, "BEB_rate_coefficient_for_Maxwellian_electrons_m³_per_s": {"kT = 2 eV": {"value": 6.9e-16, "with_the_methods'_highest_and_lowest_ionisation_energies": [6.8e-16, 7.4e-16]}, "kT = 3 eV": {"value": 4.6e-15, "with_the_methods'_highest_and_lowest_ionisation_energies": [4.6e-15, 4.8e-15]}, "kT = 5 eV": {"value": 2.7e-14, "with_the_methods'_highest_and_lowest_ionisation_energies": [2.7e-14, 2.8e-14]}, "kT = 10 eV": {"value": 1.3e-13, "with_the_methods'_highest_and_lowest_ionisation_energies": [1.3e-13, 1.4e-13]}}, "on_G₀W₀'s_levels": {"G₀W₀_levels_[binding_eV,kinetic_eV,electrons,make-up]": [[7.4, 30.4, 1, "71% Ta 5d, 22% Ta 6s"], [9.5, 37.3, 2, "49% N 2p"], [9.6, 41.2, 2, "51% N 2p, 26% Ta 5d"], [10.6, 23.9, 2, "55% H 1s, 34% Ta 5d"], [11.6, 18.9, 2, "55% H 1s, 21% Ta 6s"], [12.2, 33.6, 4, "60% C 2p, 28% H 1s"], [12.5, 39.4, 2, "41% C 2p, 25% N 2p"], [13.1, 29.2, 2, "57% C 2p, 41% H 1s"], [13.9, 27.4, 4, "58% C 2p, 34% H 1s"], [15.2, 27.6, 4, "65% C 2p, 24% H 1s"], [15.4, 33.3, 2, "49% C 2p"], [17.7, 42.5, 2, "29% C 2p, 22% H 1s"], [22.3, 35.6, 4, "47% C 2s, 32% H 1s"], [22.8, 48.2, 2, "32% N 2s, 24% C 2s"], [26.6, 42.8, 2, "47% C 2s, 22% N 2s"], [44.4, 46.7, 3, "98% Ta 5p", "DFT's"], [45.1, 45.8, 3, "96% Ta 5p", "DFT's"], [79.1, 36.4, 2, "97% Ta 5s", "DFT's"], [279.6, 435.5, 8, "99% C 1s", "DFT's"], [391.6, 601.3, 2, "100% N 1s", "DFT's"]], "BEB_cross_section_Å²": {"8 eV": 0.0866, "10 eV": 0.486, "12 eV": 1.52, "15 eV": 4.2, "20 eV": 9.11, "30 eV": 15.5, "50 eV": 20.1, "70 eV": 20.8, "100 eV": 19.9, "200 eV": 15.5, "500 eV": 8.99, "1000 eV": 5.42}, "its_peak": {"eV": 68, "Å²": 20.8}, "BEB_rate_coefficient_for_Maxwellian_electrons_m³_per_s": {"kT = 2 eV": 9e-16, "kT = 3 eV": 6e-15, "kT = 5 eV": 3.4e-14, "kT = 10 eV": 1.6e-13}, "agreement": "Its first level, at 7.38 eV, is 1% above ωB97M-V's vertical ionisation energy without its spin–orbit shift. Its peak is 13% above that on Hartree–Fock's levels, and its rate at kT = 3 eV is 29% above theirs."}, "in_ωB97M-V": {"dipole_moment_D": 1.5, "mean_polarisability_Å³": 16.9}, "atoms_in_ωB97X-D3(BJ)_Å": "Ta 0.000 0.000 0.000; C 1.211 2.207 2.981; C 0.171 1.079 2.991; C 0.620 -0.054 3.925; C -1.199 1.618 3.425; N 0.056 0.552 1.650; H 2.188 1.824 2.647; H 1.328 2.636 3.990; H 0.900 3.008 2.293; H 0.719 0.313 4.960; H 1.593 -0.454 3.601; H -0.114 -0.874 3.915; H -1.951 0.814 3.410; H -1.529 2.415 2.742; H -1.148 2.029 4.446; H -0.644 1.393 -0.956; H 1.635 -0.693 -0.337", "run_times": ["ωB97X-D3(BJ) relaxations of a neutral species, with its vibrations, and its single points in four functionals and with spin–orbit coupling, and its ions at that structure, its Hartree–Fock orbitals and its dipole in small fields, in PySCF (17 atoms): 1,786 s on 8 vCPUs (AMD EPYC).", "ωB97X-D3(BJ) single points of a neutral and its cation, with the neutral's Hartree–Fock orbitals and G0W0 levels, in PySCF (17 atoms): 133 s on 8 vCPUs (AMD EPYC)."]}